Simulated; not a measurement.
{"formula": "Cr5O9", "space_group": "P-1", "property": "electric field gradients and quadrupole couplings", "method": {"name": "r²SCAN+U (U = 1 eV on Cr)", "program": "dft", "known_error": "In our tests on 74 crystals, none a known magnet or with a U, 83 quadrupole couplings lay typically 10% from the measured ones, but small ones can be far off, and in four salts with nearly degenerate d orbitals Fe's Mössbauer splittings were mostly 1.6 to 3 times too large."}, "notes": ["The gradients are for atoms at rest. Vzz is the tensor's principal value of largest size. A coupling is the size of eQVzz/h, for the isotope's tabulated quadrupole moment Q (Stone, IAEA, INDC(NDS)-0833, 2021). A site's number counts its element's sites in the structure's order.", "The gradients are those of the magnetic state, whose order, uneven filling of the orbitals or slight distortion can give a site a gradient or an asymmetry that the structure's symmetry forbids. Where it makes a site's atoms differ, the largest is given. An NQR line leaves out the hyperfine field of that order, which would split it.", "The remaining notes are on the crystal's structure and ground state.", "r²SCAN+U can choose the wrong magnetic order, or give one to a crystal that really has none."], "caution": "Some of these results are doubtful; see the notes after them.", "structure": {"cell": {"a": 5.357, "b": 6.953, "c": 8.278, "alpha": 70.17, "beta": 73.92, "gamma": 72.11}, "sites": [["Cr", "1a", 0, 0, 0], ["Cr", "1c", 0, 0.5, 0], ["Cr", "2i", 0.281, 0.1712, 0.5721], ["Cr", "2i", 0.2885, 0.6709, 0.5739], ["Cr", "2i", 0.3406, 0.1578, 0.2107], ["Cr", "2i", 0.3496, 0.6534, 0.207], ["O", "2i", 0.0134, 0.1883, 0.7678], ["O", "2i", 0.0708, 0.1903, 0.4162], ["O", "2i", 0.0845, 0.1982, 0.0769], ["O", "2i", 0.2591, 0.46, 0.1316], ["O", "2i", 0.283, 0.4888, 0.8008], ["O", "2i", 0.3088, 0.4678, 0.4561], ["O", "2i", 0.3689, 0.8518, 0.9802], ["O", "2i", 0.4138, 0.8688, 0.6359], ["O", "2i", 0.4152, 0.8438, 0.322]], "relaxed_in": "r²SCAN+U (U = 1 eV on Cr)", "starting_structure": "a guess, made by putting other elements into another crystal's structure, and relaxing or resizing it with learned potentials"}, "values": {"sites": {"Cr1": {"Vzz_1e21_V_per_m2": -4.69, "asymmetry": 0.11, "isotope": "53Cr", "quadrupole_coupling_size_MHz": 17.0, "highest_NQR_line_MHz": 8.52}, "Cr2": {"Vzz_1e21_V_per_m2": -4.98, "asymmetry": 0.66, "isotope": "53Cr", "quadrupole_coupling_size_MHz": 18.1, "highest_NQR_line_MHz": 9.67}, "Cr3": {"Vzz_1e21_V_per_m2": 2.72, "asymmetry": 0.22, "isotope": "53Cr", "quadrupole_coupling_size_MHz": 9.87, "highest_NQR_line_MHz": 4.97}, "Cr4": {"Vzz_1e21_V_per_m2": 2.08, "asymmetry": 0.4, "isotope": "53Cr", "quadrupole_coupling_size_MHz": 7.54, "highest_NQR_line_MHz": 3.87}, "Cr5": {"Vzz_1e21_V_per_m2": -3.8, "asymmetry": 0.98, "isotope": "53Cr", "quadrupole_coupling_size_MHz": 13.8, "highest_NQR_line_MHz": 7.91}, "Cr6": {"Vzz_1e21_V_per_m2": -3.83, "asymmetry": 0.7, "isotope": "53Cr", "quadrupole_coupling_size_MHz": 13.9, "highest_NQR_line_MHz": 7.5}, "O1": {"Vzz_1e21_V_per_m2": 1.73, "asymmetry": 0.43, "Vzz_axis": "towards a neighbouring Cr", "isotope": "17O", "quadrupole_coupling_size_MHz": 1.07, "highest_NQR_line_MHz": 0.311}, "O2": {"Vzz_1e21_V_per_m2": 2.03, "asymmetry": 0.39, "Vzz_axis": "at 35° to its shortest bond (to Cr)", "isotope": "17O", "quadrupole_coupling_size_MHz": 1.26, "highest_NQR_line_MHz": 0.367}, "O3": {"Vzz_1e21_V_per_m2": 2.85, "asymmetry": 0.82, "Vzz_axis": "towards a neighbouring Cr", "isotope": "17O", "quadrupole_coupling_size_MHz": 1.77, "highest_NQR_line_MHz": 0.481}, "O4": {"Vzz_1e21_V_per_m2": 2.71, "asymmetry": 0.64, "Vzz_axis": "towards a neighbouring Cr", "isotope": "17O", "quadrupole_coupling_size_MHz": 1.68, "highest_NQR_line_MHz": 0.471}, "O5": {"Vzz_1e21_V_per_m2": 2.08, "asymmetry": 0.97, "Vzz_axis": "towards a neighbouring Cr", "isotope": "17O", "quadrupole_coupling_size_MHz": 1.29, "highest_NQR_line_MHz": 0.342}, "O6": {"Vzz_1e21_V_per_m2": -3.3, "asymmetry": 0.91, "Vzz_axis": "at 64° to its shortest bond (to Cr)", "isotope": "17O", "quadrupole_coupling_size_MHz": 2.04, "highest_NQR_line_MHz": 0.547}, "O7": {"Vzz_1e21_V_per_m2": 2.14, "asymmetry": 0.79, "Vzz_axis": "towards a neighbouring Cr", "isotope": "17O", "quadrupole_coupling_size_MHz": 1.33, "highest_NQR_line_MHz": 0.363}, "O8": {"Vzz_1e21_V_per_m2": -3.39, "asymmetry": 0.82, "Vzz_axis": "at 66° to its shortest bond (to Cr)", "isotope": "17O", "quadrupole_coupling_size_MHz": 2.1, "highest_NQR_line_MHz": 0.572}, "O9": {"Vzz_1e21_V_per_m2": -4.85, "asymmetry": 0.12, "Vzz_axis": "at 66° to its shortest bond (to Cr)", "isotope": "17O", "quadrupole_coupling_size_MHz": 3.0, "highest_NQR_line_MHz": 0.898}}}, "ground_state": {"method": "r²SCAN+U", "program": "dft", "energy_above_hull_meV_per_atom": 13, "magnetic_order": "ferromagnetic"}, "notes_on_the_results": {"notes": ["By Löwdin's projections, O6's p orbital along the axis of Vzz holds 1.72 electrons, and the two across it 1.65 each on average; O8's p orbital along the axis of Vzz holds 1.71 electrons, and the two across it 1.65 each on average; O9's p orbital along the axis of Vzz holds 1.74 electrons, and the two across it 1.64 each on average. These counts move charge from anions to cations, so they compare only between sites with like neighbours, and to about 0.03 electron. In our tests an imbalance of under 0.2 electron followed the gradient poorly.", "At Cr1, Cr2, Cr3, Cr4, Cr5 and Cr6, a coarser mesh of k-points may change the gradient by up to a quarter, or by 0.04 × 10²¹ V/m² where it is small.", "Where the asymmetry is near 1, Vzz's sign and axis say little.", "The remaining notes are on the crystal's structure and ground state.", "The electrons with a U may settle in several states, and this is the lowest that a search found in this cell.", "The crystal comes out as a metal with its U, which suits insulators: a U favours moments, and an order of charges or orbitals that would open a gap can be missed."]}, "run_times": {"this_property": ["r²SCAN+U single point with electric field gradients, 2 runs (28 atoms, spin-polarised): 87 s (192 k-points) and 5.1 min (420 k-points) on 16 vCPUs.", "r²SCAN+U single point (28 atoms, 378 k-points, spin-polarised): 3.0 min on 16 vCPUs (AMD EPYC).", "Together these used 2.6 vCPU-hours."]}}